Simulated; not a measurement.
{"formula": "BaNi4Ga6", "space_group": "P-6m2", "property": "electric field gradients and quadrupole couplings", "method": {"name": "r²SCAN", "program": "our DFT code", "known_error": "In our tests on 74 crystals, 83 quadrupole couplings of various elements lay typically 10% from the measured ones, and within 25% four times in five, though small ones can be far off."}, "notes": ["The gradients are for atoms at rest. Vzz is the tensor's principal value of largest size. A coupling is the size of eQVzz/h, for the isotope's tabulated quadrupole moment Q (Stone, IAEA, INDC(NDS)-0833, 2021). A site's number counts its element's sites in the structure's order."], "caution": "Some of these results are doubtful; see the notes after them.", "structure": {"cell": {"a": 7.045, "c": 4.007}, "sites": [["Ba", "1a", 0, 0, 0], ["Ni", "1c", "1/3", "2/3", 0], ["Ni", "3k", 0.7838, 0.2162, 0.5], ["Ga", "3j", 0.5345, 0.4655, 0], ["Ga", "3k", 0.2044, 0.7956, 0.5]], "relaxed_in": "r²SCAN", "starting_structure": "a calculated one from the Alexandria database"}, "values": {"sites": {"Ba": {"Vzz_1e21_V_per_m2": -3.95, "asymmetry": 0.0, "isotope": "137Ba", "quadrupole_coupling_size_MHz": 22.5, "highest_NQR_line_MHz": 11.3}, "Ni1": {"Vzz_1e21_V_per_m2": -2.29, "asymmetry": 0.0, "isotope": "61Ni", "quadrupole_coupling_size_MHz": 8.98, "highest_NQR_line_MHz": 4.49}, "Ni2": {"Vzz_1e21_V_per_m2": -1.0, "asymmetry": 0.01, "isotope": "61Ni", "quadrupole_coupling_size_MHz": 3.9, "highest_NQR_line_MHz": 1.95}, "Ga1": {"Vzz_1e21_V_per_m2": -2.92, "asymmetry": 0.26, "Vzz_axis": "along c", "isotope": "69Ga", "quadrupole_coupling_size_MHz": 12.1, "highest_NQR_line_MHz": 6.1}, "Ga2": {"Vzz_1e21_V_per_m2": -3.17, "asymmetry": 0.15, "Vzz_axis": "at right angles to c", "isotope": "69Ga", "quadrupole_coupling_size_MHz": 13.1, "highest_NQR_line_MHz": 6.57}}}, "ground_state": {"method": "r²SCAN", "program": "our DFT code", "energy_above_hull_meV_per_atom": 114, "magnetic_order": "none"}, "notes_on_the_results": {"notes": ["By Löwdin's projections, Ga1's p orbital along the axis of Vzz holds 0.80 electrons, and the two across it 0.72 each on average; Ga2's p orbital along the axis of Vzz holds 0.75 electrons, and the two across it 0.70 each on average. These counts move charge from anions to cations, so they compare only between sites with like neighbours, and to about 0.03 electron. In our tests an imbalance of under 0.2 electron followed the gradient poorly.", "The gradient at Ni1 and Ni2 is less sure than the known error says. In our repeats of gradients over 0.3 × 10²¹ V/m² that passed our other checks, our DFT code's and VASP's sizes differed by over a quarter at 17 of 48 sites of Ni and 12 of 44 of Ir, against 4% of all others.", "At Ba, Ni1 and Ni2, a coarser mesh of k-points may change the gradient by up to a quarter, or by 0.04 × 10²¹ V/m² where it is small."]}, "run_times": {"this_property": ["Our DFT code, r²SCAN single point with electric field gradients, 2 runs (11 atoms): 54 s (588 k-points) and 1.7 min (1,296 k-points) on 4 vCPUs (Intel Xeon).", "Our DFT code, r²SCAN single point (11 atoms, 588 k-points): 70 s on 4 vCPUs (Intel Xeon).", "Together these used 15 vCPU-minutes."]}}